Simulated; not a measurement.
{"formula": "Ca3Hf3TaN8", "space_group": "R-3m", "property": "plasma frequency and Fermi velocity", "method": {"name": "r²SCAN", "program": "The DFT code and BoltzTraP2 26.3.1", "known_error": "In our tests on 28 metals, its plasma frequencies missed the measured ones by 13% in the median and were mostly too high, most of all in the magnets Fe and FeSn, at 1.7 and 2.6 times the measured."}, "notes": ["BoltzTraP2 interpolated the bands from 288 irreducible k-points. The sums over the Fermi surface are at 300 K, without spin–orbit coupling. The plasma frequency is Drude's, unscreened. All electrons are taken to have one mean free path λ, which isn't calculated. Correlations that make electrons heavier are left out.", "These are the figures of the magnetic order that is given, and can change much with that order."], "caution": "The crystal's structure or ground state is in some doubt; see the notes after the results.", "values": {"plasma_frequency_eV": 1.93, "rms_fermi_velocity_1e5_m_per_s": 3.02, "resistivity_times_mean_free_path_1e-16_ohm_m2": 42.3, "lowest_plasma_frequency_eV": 1.43, "highest_plasma_frequency_eV": 2.14, "resistivity_times_mean_free_path_along_best_axis_1e-16_ohm_m2": 35.6, "resistivity_times_mean_free_path_along_worst_axis_1e-16_ohm_m2": 68.2, "spin_polarisation_of_current_percent": -63}, "structure": {"cell": {"a": 6.459, "c": 16.851}, "sites": [["Ca", "9d", 0.5, 0, 0.5], ["Hf", "9e", 0.5, 0, 0], ["Ta", "3a", 0, 0, 0], ["N", "6c", 0, 0, 0.2624], ["N", "18h", 0.1591, 0.8409, 0.0667]], "relaxed_in": "r²SCAN", "starting_structure": "a calculated one from the Alexandria database"}, "ground_state": {"method": "r²SCAN", "program": "dft", "energy_above_hull_meV_per_atom": 111, "magnetic_order": "ferromagnetic", "kind_of_order_is_decided_in_this_method": false}, "notes_on_the_results": {"notes": ["The plasma frequency is 2.14 eV in the ab plane and 1.43 along c, with a root mean square of 1.93.", "The resistivity times λ is 35.6 × 10⁻¹⁶ Ω m² in the ab plane and 68.2 along c, with a harmonic mean of 42.3.", "The mean plasma frequency is 0.84 eV for the majority spin and 1.74 eV for the minority spin, which add in squares. In these sums the two spins have 0.05 and 0.16 states per eV and atom, with root-mean-square velocities of 2.71 and 3.11 × 10⁵ m/s. With one relaxation time, the current's spin polarisation is 63%, in favour of the minority spin.", "The remaining notes are on the crystal's structure and ground state.", "The magnetic order is undecided, since no order with opposed spins was tried. DFT often gives a metal weak moments that the real one lacks, so this one's may not be real.", "The ground state's Fermi level lies about 0.5 eV below a gap of about 0.9 eV, with 1 hole between them for every 15 atoms."]}, "run_times": {"this_property": ["r²SCAN single point with band energies, 5 runs (15 atoms, 448 k-points, spin-polarised): from 19 s (bands at 44 k-points) to 80 s (bands at 320 k-points) on 16 vCPUs (Intel Xeon), summing to 4.2 min.", "BoltzTraP2, band interpolation and Boltzmann transport, 3 runs (15 atoms, 12 bands): from 3 s (288 irreducible k-points) to 4 s (116 irreducible k-points) on 4 vCPUs (AMD EPYC), summing to 11 s.", "Together these used 68 vCPU-minutes."]}}